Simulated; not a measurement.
{"formula": "C8H8CuN2O6", "space_group": "P2_1/c", "property": "band gap and magnetic moments under pressure", "method": {"name": "r²SCAN+rVV10, from cells of slightly less and more volume with the shape and atoms relaxed, at 0 K", "program": "dft", "known_error": "In our tests of r²SCAN on nine mostly stiff crystals without moments, the gap's dE/d ln V was on average 1.0 eV from the measured one and its dE/dP 7 meV per GPa, though a soft crystal's error per GPa can be many times that, and those tests say nothing of a magnet's slopes."}, "notes": ["Its molecules, chains or layers are only weakly bound to one another, so the modulus, and any slope per GPa, is rough.", "The remaining notes are on the crystal's structure and ground state.", "r²SCAN binds monovalent Cu in oxides too weakly against divalent Cu and the metal, by about 0.1 eV for each Cu atom in our test against measurement. So it makes Cu₂O unstable against CuO and Cu, though the real one is stable.", "Without a U, the gap in r²SCAN+rVV10 of a compound with moments on an open d shell can be several times too narrow.", "r²SCAN+rVV10 can choose the wrong magnetic order, or give one to a crystal that really has none."], "caution": "Some of these results are doubtful; see the notes after them.", "values": {"gap_slope_with_pressure_meV_per_GPa": -43.4, "gap_slope_with_log_volume_eV": 0.63, "least_direct_gap_slope_with_log_volume_eV": 0.63, "log_moment_slope_with_log_volume": null, "hydrostatic_bulk_modulus_GPa": 14.6}, "structure": {"cell": {"a": 6.267, "b": 8.281, "c": 9.8, "beta": 106.36}, "sites": [["N", "4e", 0.3009, 0.1402, 0.9266], ["H", "4e", 0.1201, 0.6412, 0.176], ["H", "4e", 0.1734, 0.6014, 0.7582], ["H", "4e", 0.4856, 0.5428, 0.1532], ["H", "4e", 0.5214, 0.673, 0.301], ["Cu", "2a", 0, 0, 0], ["C", "4e", 0.1396, 0.6969, 0.9669], ["C", "4e", 0.2215, 0.7179, 0.1279], ["C", "4e", 0.3966, 0.2285, 0.8742], ["C", "4e", 0.466, 0.6671, 0.1848], ["O", "4e", 0.0298, 0.6881, 0.3939], ["O", "4e", 0.1977, 0.6168, 0.6602], ["O", "4e", 0.1873, 0.5698, 0.9139]], "relaxed_in": "r²SCAN+rVV10", "starting_structure": "a measured one from the Crystallography Open Database"}, "ground_state": {"method": "r²SCAN+rVV10", "program": "dft", "energy_above_hull_meV_per_atom": 252, "band_gap_eV": 1.92, "magnetic_order": "ferromagnetic", "kind_of_order_is_decided_in_this_method": false}, "notes_on_the_results": {"notes": ["With 2% less and more volume (steps of 0.02 in ln V), and the shape and atoms relaxed, in the same magnetic order, the pressure changes by +0.31 and −0.27 GPa, which is a bulk modulus of 14.6 GPa. Each 1% of volume changes a by 0.15%, b by 0.47% and c by 0.36%, and the angles too.", "The r²SCAN+rVV10 gap changes by −13 meV when squeezed and by +12 meV when stretched, so dE/d ln V is 0.63 eV and dE/dP is −43.4 meV per GPa.", "The gap stays direct, so the least direct gap has nearly the same slope.", "The moments are too weak for a slope, at 0.045 μB per atom. From the squeezed cell to the stretched one, the integral of the spin density's size is 0.045, 0.045 and 0.045 μB per atom.", "A slope of under 1 eV in the volume is within the method's error, so even its sign is unsure.", "The remaining notes are on the crystal's structure and ground state.", "Its volume ends 7% smaller than in the measured structure from which it began. The calculation leaves out thermal and zero-point expansion.", "The magnetic order is undecided, since the lowest states are too close to rank with confidence."]}, "run_times": {"this_property": ["r²SCAN+rVV10 relaxation in a fixed cell, 9 runs (50 atoms, 72 k-points, spin-polarised): from 25 s (1 step) to 2.3 min (10 steps) on 16 vCPUs, summing to 13 min.", "r²SCAN+rVV10 single point with band energies, 3 runs (50 atoms, 72 k-points, bands at 28 k-points, spin-polarised): 32 to 40 s each on 16 vCPUs (AMD EPYC), summing to 1.8 min.", "Together these used 3.8 vCPU-hours."]}}